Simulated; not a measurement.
{"property": "capture of carriers at a defect's level", "host": "Hf₀.₅Zr₀.₅O₂ in hafnia's polar orthorhombic form, with Hf and Zr in alternate (001) planes", "formula": "HfZrO4", "space_group": "Pc", "defect": "C on a site of O next to Sr on a site of Hf", "symbol": "C_O–Sr_Hf", "level": "(-1/-2)", "lies_on": "site 4 of O's 4 kinds (2 Hf and 2 Zr at a mean 2.19 Å in the crystal)", "series": ["Capture at the levels of C_O–Sr_Hf in Hf₀.₅Zr₀.₅O₂ in hafnia's polar orthorhombic form, with Hf and Zr in alternate (001) planes", "Capture at the (-1/-2) level of C_O in Hf₀.₅Zr₀.₅O₂ in hafnia's polar orthorhombic form, with Hf and Zr in alternate (001) planes, alone and with a neighbouring defect", "Capture at the (-1/-2) level of Sr_Hf in Hf₀.₅Zr₀.₅O₂ in hafnia's polar orthorhombic form, with Hf and Zr in alternate (001) planes, alone and with a neighbouring defect"], "method": "Every value is calculated by DFT, and not measured, in our plane-wave PAW DFT code. Each is under its method's name: the screened hybrid HSE06; DD-r²SCAN, which is r²SCAN with a share of 1/ε∞ = 0.205 of unscreened exact exchange; the middle-range hybrid HISS; or plain r²SCAN, whose gap is too narrow. The cell has 144 sites, on r²SCAN's lattice, with one mean-value k-point and smooth cutoffs centred on 510 eV (HSE06 and HISS) and 540 eV (DD-r²SCAN and r²SCAN). Each charge's start came from a search of many sites, shapes and spins in r²SCAN and HSE06, on an earlier build. HSE06 relaxed those starts. To find two states that a downhill path joins, one charge's structure is then given the other charge and relaxed. Each method relaxed both states at those spins, and followed each along the line through the minima, with closed shells kept unpolarised. Lower electronic states were searched for at both minima's structures, and not at the other points. The points take a looser SCF tolerance than the default, which moved a test's energy by under 0.2 meV. Where the carrier leaves its orbital on the defect, the difference of the two curves is extended as a straight line. Levels have Kumagai and Oba's correction (Phys. Rev. B 89, 195205), and count from that method's own band edges. The ions beyond the cell are added, as a second vibration that a point charge displaces, to the relaxation energies, Huang–Rhys factors, light, barriers and cross-sections. Cross-sections follow Alkauskas, Yan and Van de Walle (Phys. Rev. B 90, 075202), on each method's anharmonic curves. All take HSE06's electron–phonon coupling with the bands within 26 meV of the edge, uncorrected for the cell's charge, and a point charge's Sommerfeld factor at HSE06's harmonic mean mass. That analysis is by our own code. There is no spin–orbit coupling, dispersion term, vibrational entropy or narrowing of the gap by vibrations.", "lab_check": {"result": "This kind missed most of the marks that were set before it was compared with measurements. Only its levels passed. The figures are HSE06's, mostly for Si, Ge and GaN, and no gate oxide or silicon nitride was checked.", "levels": "Passed in HSE06 and DD-r²SCAN, and missed in the other two. 55 of 57 were found, and missed by 0.13 eV on average (10% of the gap), and by up to 0.67. DD-r²SCAN's missed by 0.13, HISS's by 0.18 and r²SCAN's by 0.28. Differences within a host missed by 0.14 eV, which is 90% of their mean size, though those over 0.2 eV had the right sign in 93% of pairs. The only three in oxides (Ga₂O₃ and ZnO) were all about 0.4 eV too shallow (34 to 71% of their depth). HSE06's gaps of GaN and AlN are 8% too narrow, and the other hybrids' 5 to 16% too wide. Oxides' gaps may be further off.", "relaxation_energies": "Missed. 20 were too large by 0.17 eV on average (53% of the measured mean), as an offset and not a factor, and the other hybrids' were larger still. In GaN about 0.07 eV of that comes from how the measured ones are defined. Changes within a host were good to 28%, and those over 0.1 eV had the right sign in 96% of pairs. Ten phonon energies were 37% too low, largely as they leave out the ions beyond the cell.", "light": "Missed. All 16 energies were too low, by 0.45 eV on average (17%; DD-r²SCAN's missed by 12% and HISS's by 11%) and by up to 1.3 in ZnO, though changes over 0.2 eV within a host all had the right sign. Ten widths in GaN were within 11% on average, but their order was unreliable.", "cross_sections": "Missed badly. 30 of 44 got a value. The 16 that release under three times their relaxation energy were off by a median factor of 10, and by up to 10⁵. The other 14 were off by a median factor of about 6,000, and by up to 10¹⁰ or more, nearly all too low, as were all 7 at attractive centres.", "barriers": "Missed. The cross-sections' own had a value for only 11, which missed by 0.02 eV on average, or as much as their size. Of the 16 classical barriers on the curves, 8 were under 0.1 eV, and the rest were 0.12 to 2.3 eV. So a high barrier or a small cross-section here doesn't show that the real capture is slow."}, "known_error": "A random sample, of 69 levels of 25 defects, was repeated in HSE06 in a cell about twice as large, at one k-point. In gaps over 2 eV the levels moved by 0.3% of the gap on average, the relaxation energies by 1.5% of their mean and the barriers by 5% of theirs. In narrower gaps those were 1.3%, 7% and 27%, the last mostly in a few cases. Cross-sections typically moved under twofold, but at worst by over 10⁵ (in Ge). By the later, fuller set of those repeats, about one in nine distances between the minima, and one in seven Huang–Rhys factors, moved by 10% or more. Searching 26 crossings in all coordinates changed their barriers by about 20% of their mean, and lowered 5 by over 0.1 eV. In a small cell, VASP's HSE06 repeated 172 sums of the two relaxation energies to 0.3% of their mean in the wider gaps, and to 0.5% in the narrower. In one more it ended in another electronic state, and was 55% higher. A barrier that rests on an extended curve is rough. Searching 61 defects again, with three times the random moves, found a lower state at 7 of their 183 stable charges (4%).", "definitions": "Q is the mass-weighted distance along the straight line from the higher charge's minimum (x = 0) to the lower's (x = 1). A charge's relaxation energy is its energy at the other's structure above its own minimum. Its phonon energy is from the cell's curvature along Q about that minimum, and its Huang–Rhys factor counts the phonons in its relaxation. A barrier on the curves is the least classical energy at which the two states meet, with the carrier at its band's edge. Tunnelling or a crossing off the line can make a real activation energy far lower, and a repulsive centre's field adds to it. Marcus's is (released − λ)²/4λ, for the mean relaxation energy λ, where the two are within twofold. A capture is inverted if it releases more than the final charge's relaxation energy. Light's energies are vertical ones, between the level and that band's edge. They're given where they lie in the gap and both charges keep the carrier on the defect, and don't show that it glows. A width is at half height, for a Gaussian. It takes one vibration along the line for all those in the cell, and so is narrower than they would give wherever soft and stiff ones both take part. A cross-section is for direct capture by many phonons alone, into one final structure, and is the coefficient over √(3kT/m), with the density-of-states mass. It leaves out capture through excited or hydrogen-like states, other vibrations, Auger capture and light, so a real one can be far larger. The carrier is taken to be in its band, though many oxides trap holes by themselves. A host's atom between the sites, with an empty site beside it, has sometimes just swung aside by about 1 Å, with its bonds whole. A small v is a vacancy.", "notes_with_values_in_HSE06_unless_they_name_another_method": ["In this host HSE06 traps a hole with no defect, about 0.35 eV from its band's edge. So a defect binds one only by as much as its level is deeper than that.", "Some of these results are doubtful; see the notes after them."], "band_gap_eV": {"HSE06": 5.62, "DD-r²SCAN": 6.33, "HISS": 6.49, "r²SCAN": 4.47}, "level_above_valence_band_eV": {"HSE06": 3.48, "DD-r²SCAN": 3.9, "HISS": 4.15, "r²SCAN": 2.69}, "distance_between_the_minima_u½Å": {"HSE06": 2.5, "DD-r²SCAN": 2.54, "HISS": 2.56, "r²SCAN": 2.46}, "longest_move_of_an_atom_Å": {"HSE06": 0.18, "DD-r²SCAN": 0.18, "HISS": 0.19, "r²SCAN": 0.18}, "part_of_each_relaxation_energy_from_ions_beyond_the_cell_eV": 0.29, "states": [{"charge": -1, "net_spin_μB": 1, "structure_in_HSE06": "One C lies 0.90 Å from a 4-fold site of O, with 1 O at 1.41 Å, 2 Zr at 2.13 to 2.56 Å, 1 Hf at 2.16 Å and 1 Sr at 2.61 Å. One Sr lies on a 7-fold site of Hf, with 7 O at 2.32 to 2.85 Å and 1 C at 2.61 Å. Those two atoms are 2.61 Å apart. Of the host's other atoms, these have drawn together: Zr–O from 3.23 to 2.63 Å.", "relaxation_energy_eV": {"HSE06": 1.12, "DD-r²SCAN": 1.15, "HISS": 1.22, "r²SCAN": 1.04}, "phonon_energy_meV": {"HSE06": 34, "DD-r²SCAN": 34, "HISS": 35, "r²SCAN": 33}, "Huang_Rhys_factor": {"HSE06": 28.0, "DD-r²SCAN": 29.0, "HISS": 30.0, "r²SCAN": 26.0}}, {"charge": -2, "net_spin_μB": 0, "structure_in_HSE06": "One C lies 0.76 Å from a 4-fold site of O, with 1 O at 1.55 Å, 2 Zr at 2.09 to 2.32 Å, 1 Hf at 2.11 Å and 1 Sr at 2.54 Å. One Sr lies on a 7-fold site of Hf, with 7 O at 2.32 to 2.88 Å and 1 C at 2.54 Å. Those two atoms are 2.54 Å apart.", "relaxation_energy_eV": {"HSE06": 1.07, "DD-r²SCAN": 1.11, "HISS": 1.17, "r²SCAN": 0.99}, "phonon_energy_meV": {"HSE06": 33, "DD-r²SCAN": 33, "HISS": 34, "r²SCAN": 32}, "Huang_Rhys_factor": {"HSE06": 27.0, "DD-r²SCAN": 28.0, "HISS": 29.0, "r²SCAN": 26.0}}], "electron_capture": {"reaction": "C_O–Sr_Hf(-1) + e⁻ → C_O–Sr_Hf(-2)", "centre": "repulsive", "energy_released_eV": {"HSE06": 2.14, "DD-r²SCAN": 2.43, "HISS": 2.34, "r²SCAN": 1.77}, "Marcus's_barrier_eV": {"HSE06": 0.25, "DD-r²SCAN": 0.37, "HISS": 0.28, "r²SCAN": 0.14}, "emitted_light_eV": {"HSE06": 1.07, "DD-r²SCAN": 1.32, "HISS": 1.17, "r²SCAN": 0.78}, "its_width_at_0_K_eV": {"HSE06": 0.51, "DD-r²SCAN": 0.52, "HISS": 0.53, "r²SCAN": 0.49}, "absorbed_light_that_frees_the_carrier_eV": {"HSE06": 3.26, "DD-r²SCAN": 3.58, "HISS": 3.56, "r²SCAN": 2.81}, "direct_multiphonon_cross_section_at_300_K_cm²": {"HSE06": 4.7e-20, "DD-r²SCAN": 1.9e-21, "HISS": 2.3e-20, "r²SCAN": 8.2e-19}, "its_range_among_the_hybrids_in_decades": 1.4, "in_HSE06": {"coupling_eV_per_u½Å": 0.014, "coupling_taken_at": "C_O–Sr_Hf(-2)", "Sommerfeld_factor_at_300_K": 0.015, "coefficient_at_300_K_cm³_per_s": 4.1e-13, "cross_section_cm²": {"150 K": 3.9e-21, "450 K": 2.8e-19}, "its_activation_energy_near_300_K_eV": 0.11}}, "hole_capture": {"reaction": "C_O–Sr_Hf(-2) + h⁺ → C_O–Sr_Hf(-1)", "centre": "attractive", "energy_released_eV": {"HSE06": 3.48, "DD-r²SCAN": 3.9, "HISS": 4.15, "r²SCAN": 2.69}, "Marcus's_barrier_eV": {"HSE06": 1.29, "DD-r²SCAN": 1.7, "HISS": 1.83, "r²SCAN": 0.69}, "emitted_light_eV": {"HSE06": 2.35, "DD-r²SCAN": 2.75, "HISS": 2.94, "r²SCAN": 1.65}, "its_width_at_0_K_eV": {"HSE06": 0.53, "DD-r²SCAN": 0.54, "HISS": 0.55, "r²SCAN": 0.51}, "absorbed_light_that_frees_the_carrier_eV": {"HSE06": 4.55, "DD-r²SCAN": 5.01, "HISS": 5.32, "r²SCAN": 3.68}, "doubts_on_the_cross_section": "In HSE06 the capture releases over three times its relaxation energy, where one vibration gives far too little, and other routes usually take over. An attractive centre often captures much faster through its hydrogen-like states.", "direct_multiphonon_cross_section_at_300_K_cm²": {"HSE06": "under 1e-24", "DD-r²SCAN": "under 1e-24", "HISS": "under 1e-24", "r²SCAN": 2e-21}, "in_HSE06": {"coupling_eV_per_u½Å": 0.0045, "coupling_taken_at": "C_O–Sr_Hf(-1)", "Sommerfeld_factor_at_300_K": 18.0}}, "agreement_between_methods": {"the_level_lies": {"in the gap's upper half": "HSE06, DD-r²SCAN, HISS and r²SCAN"}, "the_lower_barrier_on_the_curves_is": {"the electron's": "HSE06, DD-r²SCAN, HISS and r²SCAN"}, "the_electron's_capture_is": {"inverted": "HSE06, DD-r²SCAN, HISS and r²SCAN"}, "the_hole's_capture_is": {"inverted": "HSE06, DD-r²SCAN, HISS and r²SCAN"}, "range_of_λ_among_the_hybrids_as_percent_of_its_mean": 8}, "atoms_in_HSE06": {"orbital_that_takes_the_carrier": "By Löwdin's projections at x = 0.5 and one k-point, which can make like atoms differ, it has 48% on C1 (mostly p), 12% on Zr2 (mostly d), 10% on O1 (mostly p) and 7% on Hf1 (mostly d), and 2% on the half of the atoms that is furthest from the defect.", "bonds_and_near_distances_that_change_most_Å_from_-1_to_-2": ["Zr2–C1 2.557 → 2.324", "Zr1–O11 2.634 → 2.840", "O1–C1 1.406 → 1.550", "Zr2–O10 2.128 → 2.233", "Zr3–O1 2.262 → 2.180", "C1–Sr1 2.614 → 2.541"], "columns": "atom | place at x = 0, in Å from the defect's middle | move to x = 1, in Å | moments at x = 0 and 1, in μB | Bader charges likewise", "nearest_atoms": ["C1 | -0.70 -0.89 0.65 | -0.06 0.17 0.00 | 0.47 0.00 | -0.53 -1.01", "Sr1 | 0.70 0.89 -0.65 | 0.00 0.00 -0.01 | 0.03 0.00 | 1.60 1.58", "O1 | -1.19 -2.15 1.04 | -0.09 0.03 0.03 | 0.14 0.00 | -1.28 -1.24", "Zr1 | 0.84 -1.57 1.97 | -0.08 0.07 -0.09 | 0.03 0.00 | 2.57 2.54", "Hf1 | -1.95 -1.42 -1.02 | 0.07 0.00 0.03 | 0.06 0.00 | 2.64 2.61", "O2 | -0.12 2.79 -1.70 | 0.01 0.01 0.00 | 0.00 0.00 | -1.35 -1.35", "O3 | 1.47 1.96 1.35 | -0.01 0.00 0.01 | 0.00 0.00 | -1.34 -1.34", "O4 | 2.27 -0.50 0.61 | 0.00 0.01 -0.02 | 0.01 0.00 | -1.37 -1.38", "O5 | -0.88 -0.18 -2.21 | 0.02 0.00 -0.02 | 0.01 0.00 | -1.37 -1.37", "O6 | 2.02 -0.56 -2.15 | 0.01 -0.01 -0.01 | 0.00 0.00 | -1.39 -1.39", "O7 | 2.65 2.06 -1.68 | 0.01 0.00 -0.01 | 0.00 0.00 | -1.35 -1.36", "O8 | -0.68 -0.02 3.03 | 0.00 0.03 0.08 | 0.04 0.00 | -1.38 -1.38", "Zr2 | -2.15 0.91 1.73 | 0.03 -0.07 -0.04 | 0.11 0.00 | 2.67 2.62", "O9 | -3.22 -0.41 0.39 | -0.08 -0.04 -0.02 | 0.01 0.00 | -1.39 -1.38", "Zr3 | -2.14 -4.09 1.71 | 0.01 0.07 0.00 | 0.01 0.00 | 2.73 2.73", "O10 | -2.66 1.96 3.51 | 0.01 -0.01 0.04 | 0.01 0.00 | -1.38 -1.39", "O11 | 2.52 -3.00 3.40 | 0.03 -0.04 0.04 | 0.00 0.00 | -1.41 -1.40"]}, "curves_in_HSE06": {"columns": "x | Q in u½Å | the cell's energy in eV above its own minimum, of C_O–Sr_Hf(-1) | of C_O–Sr_Hf(-2). Brackets mark a point that the curve leaves out, as one charge's electrons are changing their state there or before it, and a dash one that wasn't obtained.", "points": ["-1.63 | -4.08 | 2.613 | (5.037)", "-1.22 | -3.05 | 1.415 | (3.708)", "-0.81 | -2.04 | 0.612 | 2.529", "-0.40 | -1.01 | 0.146 | 1.535", "0.00 | 0.00 | 0.000 | 0.788", "0.25 | 0.63 | 0.054 | 0.447", "0.50 | 1.25 | 0.213 | 0.200", "0.75 | 1.88 | 0.473 | 0.051", "1.00 | 2.50 | 0.834 | 0.000", "1.42 | 3.54 | 1.655 | 0.145", "1.84 | 4.61 | 2.774 | 0.611", "2.26 | 5.66 | 4.152 | 1.415", "2.69 | 6.72 | (5.800) | 2.620"]}, "host_crystal": {"primitive_cell_Å": ["0.0000 5.0511 0.0000", "-0.0077 0.0000 5.0781", "5.2654 0.0000 -0.0080"], "supercell_matrix": [[-2, 1, -1], [1, -2, -1], [-1, -2, 1]], "nearest_image_Å": 12.5, "means_over_directions_in_r²SCAN": {"optical_permittivity": 4.88, "static_permittivity": 23.6, "mean_longitudinal_optical_phonon_meV": 83}, "masses_of_one_band_and_valley_in_HSE06": {"electron": {"density_of_states": 1.8, "harmonic_mean": 1.8}, "hole": {"density_of_states": 2.5, "harmonic_mean": 1.7}}}, "notes_on_the_results": {"notes_with_values_in_HSE06_unless_they_name_another_method": ["This C_O–Sr_Hf(-1) lies 0.02 eV above the lowest that was found at that charge, which lies on site 2 of O's 4 kinds (2 Hf and 1 Zr at a mean 2.11 Å in the crystal). The level between the two charges' lowest states, which needs a change of site, is at 3.50 eV from the valence band's edge.", "When the lowest C_O–Sr_Hf(-1) was given an electron, it relaxed to a state 0.16 eV above the lowest C_O–Sr_Hf(-2), which lies on site 4 of O's 4 kinds (2 Hf and 2 Zr at a mean 2.19 Å in the crystal)."]}, "run_times": ["HSE06 relaxation and search for lower electronic states in our DFT code, 4 runs (144 atoms): 30 to 40 s each on one H100.", "HSE06 in our DFT code: both charges' relaxations, the points of both curves, and the searches for lower electronic states (144 atoms): 244 s on one H100.", "HSE06 relaxation of the perfect supercell, and band edges in the primitive cell, in our DFT code (144 atoms): 24 s on one H200.", "HSE06 electron–phonon couplings with the band edges in our DFT code (144 atoms): 159 s on one H100.", "DD-r²SCAN in our DFT code: both charges' relaxations, the points of both curves, and the searches for lower electronic states (144 atoms): 281 s on one H100.", "DD-r²SCAN relaxation of the perfect supercell, and band edges in the primitive cell, in our DFT code (144 atoms): 24 s on one H200.", "HISS in our DFT code: both charges' relaxations, the points of both curves, and the searches for lower electronic states (144 atoms): 443 s on one H100.", "HISS relaxation of the perfect supercell, and band edges in the primitive cell, in our DFT code (144 atoms): 34 s on one H200.", "r²SCAN in our DFT code: both charges' relaxations, the points of both curves, and the searches for lower electronic states (144 atoms): 1,093 s on 32 vCPUs (AMD EPYC 9755).", "r²SCAN relaxation of the perfect supercell, and band edges in the primitive cell, in our DFT code (144 atoms): 17 s on 32 vCPUs (AMD EPYC)."]}